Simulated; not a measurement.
{"formula": "YMgGaSn", "space_group": "Pmmm", "property": "electric field gradients and quadrupole couplings", "method": {"name": "r²SCAN", "program": "dft", "known_error": "In our tests on 74 crystals, 83 quadrupole couplings of various elements lay typically 10% from the measured ones, and within 25% four times in five, though small ones can be far off."}, "notes": ["The gradients are for atoms at rest. Vzz is the tensor's principal value of largest size. A coupling is the size of eQVzz/h, for the isotope's tabulated quadrupole moment Q (Stone, IAEA, INDC(NDS)-0833, 2021).", "Spin–orbit coupling is left out, which can move the gradients at and beside Sn. In our tests it moved some heavy elements' by next to nothing, and Bi's in Bi₂Se₃ by over half."], "caution": "Some of these results are doubtful; see the notes after them.", "structure": {"cell": {"a": 4.289, "b": 4.511, "c": 4.635}, "sites": [["Y", "1a", 0, 0, 0], ["Mg", "1g", 0, 0.5, 0.5], ["Ga", "1f", 0.5, 0.5, 0], ["Sn", "1d", 0.5, 0, 0.5]], "relaxed_in": "r²SCAN", "starting_structure": "a calculated one from the Alexandria database"}, "values": {"sites": {"Y": {"Vzz_1e21_V_per_m2": 1.8, "asymmetry": 0.72}, "Mg": {"Vzz_1e21_V_per_m2": 0.57, "asymmetry": 0.52, "isotope": "25Mg", "quadrupole_coupling_size_MHz": 2.76, "highest_NQR_line_MHz": 0.79}, "Ga": {"Vzz_1e21_V_per_m2": -9.15, "asymmetry": 0.75, "Vzz_axis": "along a", "isotope": "69Ga", "quadrupole_coupling_size_MHz": 37.9, "highest_NQR_line_MHz": 20.6}, "Sn": {"Vzz_1e21_V_per_m2": 15.3, "asymmetry": 0.78}}}, "ground_state": {"method": "r²SCAN", "program": "dft", "energy_above_hull_meV_per_atom": 94, "magnetic_order": "none"}, "notes_on_the_results": {"notes": ["By Löwdin's projections, Ga's p orbital along the axis of Vzz holds 1.04 electrons, and the two across it 0.70 each on average. These counts move charge from anions to cations, so they compare only between sites with like neighbours, and to about 0.03 electron. In our tests such counts followed large changes of a gradient, but not always those of about 10%.", "At Y, Mg and Sn, a coarser mesh of k-points may change the gradient by up to a quarter, or by 0.04 × 10²¹ V/m² where it is small."]}, "run_times": {"this_property": ["r²SCAN single point with electric field gradients, 2 runs (4 atoms): 11 s (4,368 k-points) and 27 s (11,016 k-points) on 16 vCPUs (AMD EPYC).", "r²SCAN single point (4 atoms, 2,376 k-points): 36 s on 4 vCPUs (AMD EPYC).", "Together these used 13 vCPU-minutes."]}}